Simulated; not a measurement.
{"formula": "Ga4TiO8", "space_group": "C2/m", "property": "point defect", "of": {"defect": "Si on Ga's site", "site": ["Ga", "4i", 0.4642, 0, 0.2877]}, "method": {"name": "r²SCAN supercell at one k-point, searched from several starting structures in PBEsol, corrected for its size, and set against HSE06's band edges", "program": "VASP 6.6.1, with our DFT code for the band edges and the permittivity, and pydefect 0.10.1 for the correction"}, "notes": ["Charges from +1 to −1 were calculated, in a supercell of 65 atoms whose images lie 9.5 Å apart. There, at one mean-value k-point, away from Γ, VASP relaxed eleven defect structures with PBEsol, and then, with r²SCAN, the best at each charge that the defect held. A relaxation stops, often at its first step in the second functional, once it is predicted to gain under 4 meV more in the first or 8 meV in the second, and that gain is counted. One that runs out of steps may have up to 50 meV left. The size correction (after Kumagai and Oba) uses a static permittivity of 10 to 79 by axis. Of two sites it is on the one that is lowest at a charge of +1, by 0.51 eV in PBEsol. Its other charges were started only there, and on another site its levels may differ.", "Only the nearest neighbours are listed, so longer bonds may be left out. In such a compound of Ti, HSE06's gap may be too wide as well as too narrow, and the levels' depths err with it. The edges' error also passes into the formation energies of charged states, and of those with a shallow or localised carrier.", "The remaining notes are on the crystal's structure and ground state.", "The gap in r²SCAN is typically 20 to 30% too narrow, by our tests."], "caution": "Some of these results are doubtful; see the notes after them.", "structure": {"cell": {"a": 12.234, "b": 3.023, "c": 9.495, "beta": 124.29}, "sites": [["Ga", "4i", 0.2402, 0, 0.6362], ["Ga", "4i", 0.4642, 0, 0.2877], ["Ti", "2a", 0, 0, 0], ["O", "4i", 0.1076, 0, 0.6891], ["O", "4i", 0.1657, 0, 0.2202], ["O", "4i", 0.3547, 0, 0.5406], ["O", "4i", 0.4428, 0, 0.0794]], "relaxed_in": "r²SCAN", "starting_structure": "a calculated one from the Materials Project"}, "values": {"host_band_gap_eV": 4.26, "stable_charges": [1, 0], "further_charges_may_be_stable": true, "transition_levels": [{"charges": "+1/0", "above_valence_band_eV": 3.48, "below_conduction_band_eV": 0.78, "kind": "electron localised at the defect"}], "formation_energy_with_fermi_level_at_valence_band_top_eV": {"+1": -3.27, "0": 0.22}, "formation_energy_with_fermi_level_in_mid_gap_eV": -1.14, "growth_for_these_energies": {"favours_the_defect": "most", "chemical_potentials_from_elements_at_0_K_eV": {"Si": -2.35, "Ga": -0.18}, "in_equilibrium_with": ["solid Ga₂O₃ from the Materials Project", "solid GaO from our own calculations", "solid SiO₂ from the Materials Project"]}, "unpaired_electrons": {"+1": 0, "0": 1}, "capture_of_a_carrier": {"charge_before": 0, "captures": "hole", "zero_phonon_line_eV": 3.49, "relaxation_energy_eV": 0.89, "mean_phonon_energy_meV": 76, "huang_rhys_factor": 11.6, "classical_barrier_to_nonradiative_capture_eV": 1.9, "emission_peak_if_radiative_eV": 2.6, "emission_width_at_300_K_eV": 0.65}}, "ground_state": {"method": "r²SCAN", "program": "our DFT code", "energy_above_hull_meV_per_atom": 5, "magnetic_order": "none"}, "notes_on_the_results": {"notes": ["Aligned by the mean electrostatic potential, HSE06's valence-band top lies 0.79 eV below r²SCAN's, and its conduction-band bottom 0.51 eV above r²SCAN's, whose gap is 2.97 eV with the supercell's settings. Unless it is said below, a deep level stays put while those edges move, so its depth changes by that edge's shift.", "At the level (+1/0) the electron is localised on a single Ti (one with 6 O neighbours). Its energy is taken from the orbital that it fills, in the distorted cell with that orbital empty, since r²SCAN would spread it out, and moves with the conduction-band bottom from r²SCAN to HSE06. It isn't known whether the defect can turn negative, since no starting structure put a second electron into the first one's distortion.", "At a charge of +1, it has 4 O at 1.63 to 1.67 Å, where Ga had 4 O at 1.82 to 1.87 Å. At a charge of 0 the defect has the localised electron. 73% of its orbital is on one Ti, with 14% in all on two more Ti nearby. The first Ti's 6 bonds to O, of 1.92 to 2.11 Å, lengthen by between 0.02 and 0.11 Å.", "These energies put the crystal 5 meV per atom above its competing phases of other formulas, which is within the functional's error, so it is taken as level with them, which narrows the chemical potentials' range or fixes them.", "At a charge of 0 the defect can capture a hole from the valence-band top, which frees 3.49 eV. The atoms then move, by 1.2 amu^½ Å in mass-weighted distance, and give 0.89 eV to phonons, so the emission peaks at 2.60 eV. Of that relaxation, 0.41 eV is the correction for the cell's size, mostly for the ions' polarisation beyond it. The motion and its forces are only those within the cell. By the forces that set off that motion, the phonons' mean energy is 76 meV, and so the Huang–Rhys factor is 12. That makes the band 0.61 eV wide at half its height in the cold, and 0.65 eV at 300 K. The two states' parabolas cross 1.9 eV up, which is the classical barrier to capture without light. Any error in HSE06's gap passes into these energies. Stiff modes rule the phonons' mean energy, so the Huang–Rhys factor is a lower bound. The hole is taken from its band's edge, though by this method it first traps itself in this crystal, by 0.85 eV, which would lower the zero-phonon line by as much. In our tests in GaN, this method's emission peaks were 0.15 to 0.9 eV too low.", "At a charge of −1 the extra electrons spread widely from each of the search's usual starting structures that settled in PBEsol, whose conduction band lies too low. So four distorted starting structures were relaxed again at a k-point where that band lies 0.05 eV higher. None gave a settled structure with those electrons localised in the gap. A DX centre isn't ruled out.", "By this method an electron also traps itself in the perfect crystal, by 0.54 eV, so no more than the rest of its depth binds it to the defect.", "O₂ is taken as no richer than at 1000 K and 1 bar, and all else is at 0 K. With the Fermi level less than 3.27 eV above the valence-band top its energy is below zero, so it would form until it had pushed the Fermi level back."], "on_the_method": {"known_error": "Twenty donors' levels were 0.15 eV from measured ones on average, but the seven deeper than 0.1 eV were 0.4 off and the worst 1.4; formation energies were 0.5 eV off for Schottky and Frenkel pairs, nearly all in halides, and a like calculation of neutral oxygen vacancies was 0.8 eV off."}}, "run_times": {"this_property": ["Our DFT code, r²SCAN single point (13 atoms, 81 k-points): 9 s on 4 vCPUs (AMD EPYC).", "Our DFT code, HSE06 single point with band energies (13 atoms, 81 k-points, bands at 1 k-point): 51 s on 16 vCPUs (AMD EPYC).", "Our DFT code, r²SCAN single point with band energies (13 atoms, 135 k-points, bands at 4 k-points): 10 s on 4 vCPUs (AMD EPYC).", "Our DFT code, r²SCAN DFPT Γ-point phonons, permittivity and Born charges with their ground state (13 atoms, 81 k-points, further k-points of its own for the field's response): 31 s on 16 vCPUs (AMD EPYC).", "Our DFT code, r²SCAN DFPT Γ-point phonons with their ground state (13 atoms, 240 k-points): 30 s on 16 vCPUs (AMD EPYC).", "pydefect, finite-size charge corrections, 17 runs: 3 to 4 s each on 4 vCPUs (AMD EPYC), summing to 55 s.", "Its runs, timed or not, include those on the perfect crystal, and any on an element, but not those behind its hull of competing phases."]}}